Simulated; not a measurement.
{"formula": "LiSrInO3", "space_group": "P2_1/m", "property": "band gap", "method": {"name": "HSE06, without phonons or spin–orbit coupling, but for the values that name the coupling", "program": "dft", "known_error": "In our tests on crystals other than halides to which it gave 4 to 6 eV, HSE06 missed 14 measured band gaps by 0.4 eV on average, nearly always too narrow, and 28 edges of absorption by as much, either way."}, "notes": ["HSE06's band edges were sought on its k-mesh, at points where the ground state's bands lie at or near their edges, and where its own levels pointed to a narrower gap. So a place that symmetry doesn't fix is usually taken from those bands, and is only rough.", "Coordinates of k are in the reciprocal axes of the conventional cell."], "values": {"band_gap_eV": 4.25, "gap_type": "indirect", "valence_top_at": "near k = (0.24, 0.12, −0.05)", "conduction_bottom_at": "Γ", "least_direct_gap_eV": 4.32, "least_direct_gap_at": "Γ", "band_gap_with_spin_orbit_eV": 4.25}, "structure": {"cell": {"a": 6.9, "b": 3.321, "c": 7.061, "beta": 104.86}, "sites": [["Li", "2e", 0.0878, 0.25, 0.0921], ["Sr", "2e", 0.1952, 0.25, 0.7363], ["In", "2e", 0.6688, 0.25, 0.6664], ["O", "2e", 0.1217, 0.25, 0.363], ["O", "2e", 0.5517, 0.25, 0.3445], ["O", "2e", 0.8088, 0.25, 0.9758]], "relaxed_in": "r²SCAN", "starting_structure": "a calculated one from the Alexandria database"}, "ground_state": {"method": "r²SCAN", "program": "dft", "energy_above_hull_meV_per_atom": 29, "band_gap_eV": 3.33, "magnetic_order": "none"}, "notes_on_the_results": {"notes": ["Spin–orbit coupling doesn't change the gap in r²SCAN on this structure, and so is taken not to change HSE06's."]}, "run_times": {"this_property": ["HSE06 single point with band energies (12 atoms, 48 k-points, bands at 7 k-points): 21 s on 16 vCPUs (Intel Xeon).", "r²SCAN+SOC single point with band energies (12 atoms, 60 k-points, with a search for the band edges over many further k-points): 9 s on 16 vCPUs (Intel Xeon).", "Together these used 8.0 vCPU-minutes.", "Of these, the runs added for a study of the band edges with spin–orbit coupling (methods run: r²SCAN+SOC) used 2.4 vCPU-minutes.", "A calculation may also rest on runs that weren't added for it."]}}